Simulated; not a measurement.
{"formula": "Na5AmO6", "space_group": "C2/m", "property": "elastic stiffness", "method": {"name": "r²SCAN, from the stresses under strains of about 1% with the atoms relaxed, at 0 K", "program": "dft", "known_error": "In our tests of r²SCAN on semiconductors and insulators without moments, the bulk modulus was typically 6% from the measured one (167 crystals), and the shear modulus 4%, mostly too high (57), but no tested crystal had Am."}, "notes": ["The constants are the independent ones, in Voigt's notation, with x along a and y in the plane of a and b.", "The first three moduli are a polycrystal's, as Hill's means of Reuss's and Voigt's bounds, and they give the sound speeds and the Debye temperature. The hydrostatic bulk modulus is a single crystal's, in the limit of zero pressure. The minimum conductivity is Cahill's estimate of what vibrations alone would carry in the same solid fully disordered, at high temperature, and isn't the crystal's.", "An elastically stable crystal can still have unstable vibrations.", "The values leave out spin–orbit coupling.", "The remaining notes are on the crystal's structure and ground state.", "Nearly all the compounds of Am from which the hull is built are copies of like elements' compounds, so a missing competing phase is likelier than usual.", "In our tests against measurement, r²SCAN bound trivalent americium too weakly, by about 0.8 eV for each Am atom, and tetravalent by 0.4. So it can make americium divalent where it really isn't.", "The gap in r²SCAN is typically 20 to 30% too narrow, by our tests."], "structure": {"cell": {"a": 5.751, "b": 9.891, "c": 5.678, "beta": 110.51}, "sites": [["Na", "2a", 0, 0, 0], ["Na", "4g", 0, 0.326, 0], ["Na", "4h", 0, 0.1671, 0.5], ["Am", "2d", 0, 0.5, 0.5], ["O", "4i", 0.2913, 0, 0.709], ["O", "8j", 0.2171, 0.3563, 0.7228]], "relaxed_in": "r²SCAN", "starting_structure": "a guess, made by putting other elements into another crystal's structure, with its cell estimated from like compounds, by learned potentials and a fit to DFT's volumes"}, "values": {"bulk_modulus_GPa": 60.6, "shear_modulus_GPa": 40.4, "young_modulus_GPa": 99.2, "poisson_ratio": 0.23, "elastically_stable": true, "elastic_constants_GPa": {"C11": 115, "C12": 37.2, "C13": 29.7, "C22": 124, "C23": 25.2, "C33": 125, "C44": 30.5, "C55": 41.9, "C66": 43.2, "C15": 11.7, "C25": -1.9, "C35": 3.4, "C46": -2.6}, "density_g_per_cm3": 4.98, "hydrostatic_bulk_modulus_GPa": 60.3, "bulk_modulus_bounds_GPa": [60.3, 60.9], "shear_modulus_bounds_GPa": [39.6, 41.3], "universal_anisotropy_index": 0.22, "bulk_over_shear_modulus": 1.5, "young_moduli_along_x_y_z_GPa": [96.9, 109, 115], "linear_compressibilities_along_x_y_z_per_TPa": [5.73, 5.17, 5.66], "longitudinal_sound_speed_km_per_s": 4.79, "transverse_sound_speed_km_per_s": 2.85, "mean_sound_speed_km_per_s": 3.15, "debye_temperature_K": 403, "minimum_lattice_thermal_conductivity_W_per_m_K": 1.1}, "ground_state": {"method": "r²SCAN", "program": "dft", "energy_above_hull_meV_per_atom": 3, "magnetic_order": "none"}, "run_times": {"this_property": ["r²SCAN relaxation in a fixed cell for the elastic constants, 9 runs (12 atoms, 5×5×5 k-mesh): from 10 s to 41 s (both of those: 5 steps) on 16 vCPUs, summing to 3.8 min."]}}